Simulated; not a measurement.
{"formula": "CsYHgSe3", "space_group": "Cmcm", "property": "relaxed structure and ground state", "method": {"name": "r²SCAN", "program": "dft", "spin_orbit_shift_from": {"band gap": "r²SCAN+SOC", "formation energy": "r²SCAN+SOC"}, "in_general": "The crystal is relaxed with density functional theory in a plane-wave PAW code, using r²SCAN, a meta-GGA functional, with spin. DFT starts from a learned potential's guess (PET-MAD or PET-OMat) where that lies near the starting structure, and from the starting structure too where the guess goes far. A few collinear magnetic orders are tried wherever a moment survives, and the relaxation keeps the starting symmetry unless such an order lowers it. All this is at 0 K, for perfectly ordered crystals, without zero-point energy, spin–orbit coupling, a Hubbard U or long-range dispersion forces."}, "values": {"volume_Å3_per_atom": 31.94, "density_g_per_cm3": 5.71, "formation_energy_eV_per_atom": -1.458, "cohesive_energy_eV_per_atom": 3.6, "band_gap_eV": 1.86, "least_direct_gap_eV": 1.86, "formation_energy_with_spin_orbit_eV_per_atom": -1.467, "band_gap_with_spin_orbit_eV": 1.77, "magnetic_order": "none"}, "structure": {"cell": {"a": 4.272, "b": 16.135, "c": 11.122}, "sites": [["Cs", "4c", 0, 0.2564, 0.25], ["Y", "4a", 0, 0, 0], ["Hg", "4c", 0, 0.548, 0.25], ["Se", "4c", 0, 0.9412, 0.25], ["Se", "8f", 0, 0.3805, 0.5409]], "relaxed_in": "r²SCAN", "starting_structure": "a measured one from the Crystallography Open Database", "before_relaxation": {"space_group": "Cmcm", "cell": {"a": 4.223, "b": 15.839, "c": 10.997}, "sites": [["Cs", "4c", 0, 0.2563, 0.25], ["Y", "4a", 0, 0, 0], ["Hg", "4c", 0, 0.5472, 0.25], ["Se", "4c", 0, 0.9399, 0.25], ["Se", "8f", 0, 0.3784, 0.5416]]}}, "measured": ["Measured at 153 K: a = 4.223 Å, b = 15.839 Å and c = 10.997 Å (Mitchell et al., Inorganic Chemistry, 2003; COD 4313795). The relaxed volume is 4.2% larger. In the measured cell, the relaxed fractional coordinates put every atom within 0.04 Å of its measured place."], "notes_on_the_results": {"notes": ["Relaxed CsYHgSe₃: space group Cmcm, 12 atoms in the primitive cell, 31.94 Å³ per atom, 5.71 g/cm³", "Neighbours: Cs has 8 Se (2 at 3.67, 2 at 3.80 and 4 at 3.85 Å). Y has 6 Se (4 at 2.91 and 2 at 2.94 Å) [YSe₆ octahedron, angles 86 to 94°]. Hg has 4 Se (2 at 2.60 and 2 at 2.74 Å) [HgSe₄ tetrahedron, angles 102 to 127°]. Se1 has 2 Hg at 2.74 Å, 2 Y at 2.94 Å and 2 Cs at 3.67 Å. Se2 has 1 Hg at 2.60 Å, 2 Y at 2.91 Å and 3 Cs (1 at 3.80 and 2 at 3.85 Å). The shortest Y–Hg distance is 3.59 Å and Cs–Hg 3.98 Å.", "Formation energy: −1.458 eV per atom, from bcc Cs (space group Im-3m), hcp Y (space group P6_3/mmc, ferromagnetic in r²SCAN, unlike the real metal; the moments lower it by about 40 meV per atom), solid Hg (space group R-3m) and trigonal Se (space group P3_121).", "Magnetism: no moments survive from a start with parallel spins.", "Band gap (r²SCAN): 1.86 eV, direct, at Γ.", "Band gap in r²SCAN, with spin–orbit coupling: 1.77 eV, against 1.86 eV without it. With it the gap is direct, or nearly so.", "In r²SCAN the coupling lowers the formation energy by 0.009 eV per atom, to −1.467."]}, "run_times": {"this_calculation": ["r²SCAN single point, 3 runs (12 atoms): from 8 s (20 k-points) to 14 s (120 k-points) on 4 vCPUs (AMD EPYC), summing to 34 s.", "r²SCAN relaxation (12 atoms, 24 k-points, 5 steps): 13 s on 4 vCPUs (AMD EPYC).", "r²SCAN single point with band energies (12 atoms, 24 k-points, bands at 49 k-points): 12 s on 16 vCPUs (AMD EPYC).", "r²SCAN single point with band energies (12 atoms, 24 k-points, bands at 4 k-points): 8 s on 4 vCPUs (AMD EPYC).", "r²SCAN+SOC single point with band energies (12 atoms, 20 k-points, bands at 8 k-points): 27 s on 16 vCPUs (AMD EPYC).", "Together these used 14 vCPU-minutes."]}}